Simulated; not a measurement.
{"formula": "PbZrO3", "space_group": "Pnma", "property": "phonon spectrum", "method": {"name": "harmonic phonons by finite displacements in r²SCAN", "program": "Our DFT code for the forces and phonopy 4.13 for the interpolation, with our own scripts for the force constants and sums", "known_error": "In our tests of r²SCAN, 11 of 136 crystals with a measured structure had an imaginary mode, and in 7 crystals whose lowest mode was at 20i to 73i cm⁻¹, VASP's lay within 9 cm⁻¹ of it."}, "notes": ["The force constants are from frozen waves at 8 distinct wavevectors, on a superlattice that is at least 11 Å across.", "The LO–TO splitting is from Born charges and ε∞ found by perturbation theory in our DFT code with r²SCAN.", "The zone's boundary is listed only where a wave doubles the cell.", "The dispersion's lines are in the reciprocal axes of the conventional cell, and run from Γ up to the wave that doubles the primitive cell. A point with * is interpolated, which is least sure for the lowest branches, and can make a real mode imaginary. At ζ = 0 the longitudinal modes have their shift for that direction.", "A negative frequency is an imaginary one.", "Wavevectors q are in the reciprocal axes of the conventional cell.", "The vibrations are calculated without spin–orbit coupling, which can shift them with such heavy atoms.", "The remaining notes are on the crystal's structure and ground state.", "The gap in r²SCAN is typically 20 to 30% too narrow, by our tests.", "With spin–orbit coupling a gap in r²SCAN is usually too narrow, so it needn't be nearer the real one than the gap without."], "caution": "Some of these results are doubtful; see the notes after them.", "structure": {"cell": {"a": 5.853, "b": 8.255, "c": 5.847}, "sites": [["Pb", "4c", 0.0132, 0.25, 0.4924], ["Zr", "4a", 0, 0, 0], ["O", "4c", 0.4916, 0.25, 0.5703], ["O", "8d", 0.2177, 0.5379, 0.7173]], "relaxed_in": "r²SCAN", "starting_structure": "a calculated one from the Materials Project"}, "values": {"has_imaginary_modes": true, "most_imaginary_frequency_cm-1": -53, "most_imaginary_at": "q = (0, 0, 1/2)", "highest_frequency_cm-1": 771, "optical_frequencies_at_gamma_cm-1": [-45, -39, 34, 34, 44, 44, 48, 55, 55, 58, 60, 93, 106, 111, 117, 124, 126, 132, 148, 175, 175, 180, 183, 187, 217, 218, 223, 230, 231, 235, 244, 265, 270, 284, 288, 291, 292, 297, 311, 316, 321, 332, 335, 413, 437, 444, 453, 462, 467, 471, 480, 528, 528, 534, 685, 741, 771], "frequencies_at_zone_boundary_cm-1": {"q = (0, 0, 1/2)": [-53, -53, 28, 28, 44, 44, 46, 46, 51, 51, 70, 70, 76, 76, 114, 114, 142, 142, 147, 147, 166, 166, 189, 189, 195, 195, 212, 212, 218, 218, 237, 237, 249, 249, 264, 264, 267, 267, 286, 286, 299, 299, 301, 301, 411, 411, 423, 423, 459, 459, 494, 494, 501, 501, 516, 516, 692, 692, 738, 738], "q = (0, 1/2, 1/2)": [-34, -34, 11, 11, 25, 25, 43, 43, 56, 56, 57, 57, 78, 78, 120, 120, 143, 143, 164, 164, 176, 176, 191, 191, 208, 208, 209, 209, 234, 234, 239, 239, 239, 239, 252, 252, 265, 265, 276, 276, 290, 290, 312, 312, 412, 412, 413, 413, 496, 496, 498, 498, 500, 500, 503, 503, 716, 716, 720, 720], "q = (0, 1/2, 0)": [15, 15, 16, 16, 42, 42, 42, 42, 58, 58, 83, 83, 87, 87, 88, 88, 114, 114, 145, 145, 169, 169, 181, 181, 191, 191, 214, 214, 218, 218, 228, 228, 232, 232, 253, 253, 289, 289, 290, 290, 314, 314, 326, 326, 383, 383, 411, 411, 459, 459, 476, 476, 500, 500, 531, 531, 665, 665, 757, 757], "q = (1/2, 0, 1/2)": [19, 19, 30, 30, 36, 36, 48, 48, 54, 54, 93, 93, 104, 104, 109, 109, 118, 118, 131, 131, 157, 157, 159, 159, 192, 192, 228, 228, 235, 235, 238, 238, 241, 241, 261, 261, 283, 283, 289, 289, 307, 307, 311, 311, 413, 413, 432, 432, 446, 446, 462, 462, 467, 467, 532, 532, 683, 683, 742, 742], "q = (1/2, 0, 0)": [23, 23, 40, 40, 42, 42, 53, 53, 54, 54, 64, 64, 106, 106, 117, 117, 135, 135, 156, 156, 169, 169, 205, 205, 205, 205, 219, 219, 227, 227, 236, 236, 251, 251, 260, 260, 263, 263, 284, 284, 303, 303, 315, 315, 384, 384, 412, 412, 458, 458, 501, 501, 509, 509, 513, 513, 691, 691, 737, 737], "q = (1/2, 1/2, 0)": [36, 36, 36, 36, 42, 42, 42, 42, 55, 55, 55, 55, 113, 113, 113, 113, 153, 153, 153, 153, 203, 203, 203, 203, 216, 216, 216, 216, 231, 231, 231, 231, 250, 250, 250, 250, 277, 277, 277, 277, 298, 298, 298, 298, 397, 397, 397, 397, 498, 498, 498, 498, 505, 505, 505, 505, 717, 717, 717, 717], "q = (1/2, 1/2, 1/2)": [36, 36, 36, 36, 47, 47, 47, 47, 62, 62, 62, 62, 105, 105, 105, 105, 125, 125, 125, 125, 178, 178, 178, 178, 216, 216, 216, 216, 229, 229, 229, 229, 257, 257, 257, 257, 286, 286, 286, 286, 303, 303, 303, 303, 419, 419, 419, 419, 459, 459, 459, 459, 511, 511, 511, 511, 714, 714, 714, 714]}, "dispersion_cm-1": {"(ζ, 0, 0)": {"ζ = 0": [-39, 0, 0, 0, 34, 35, 44, 44, 47, 55, 55, 59, 60, 93, 104, 106, 111, 117, 124, 126, 132, 148, 175, 180, 182, 187, 217, 218, 223, 225, 230, 235, 244, 265, 270, 284, 288, 291, 292, 297, 311, 316, 321, 332, 335, 354, 413, 439, 444, 453, 467, 471, 480, 528, 528, 534, 631, 685, 741, 771], "ζ = 1/4*": [13, 29, 32, 36, 43, 44, 47, 49, 53, 57, 64, 66, 68, 75, 120, 120, 120, 131, 135, 136, 163, 168, 177, 184, 198, 200, 201, 219, 220, 229, 234, 244, 256, 260, 261, 268, 276, 284, 291, 295, 297, 303, 322, 330, 351, 375, 414, 427, 449, 463, 478, 479, 489, 521, 527, 528, 649, 700, 728, 764], "ζ = 1/2": [23, 23, 40, 40, 42, 42, 53, 53, 54, 54, 64, 64, 106, 106, 117, 117, 135, 135, 156, 156, 169, 169, 205, 205, 205, 205, 219, 219, 227, 227, 236, 236, 251, 251, 260, 260, 263, 263, 284, 284, 303, 303, 315, 315, 384, 384, 412, 412, 458, 458, 501, 501, 509, 509, 513, 513, 691, 691, 737, 737]}, "(0, ζ, 0)": {"ζ = 0": [-45, -39, 0, 0, 0, 34, 44, 44, 48, 55, 55, 59, 60, 93, 104, 106, 111, 118, 124, 126, 132, 148, 175, 180, 183, 187, 212, 218, 223, 230, 231, 235, 244, 265, 270, 281, 284, 288, 291, 297, 311, 316, 321, 332, 335, 375, 413, 437, 444, 455, 462, 471, 480, 528, 528, 534, 636, 685, 741, 771], "ζ = 1/4*": [-31, -25, 26, 29, 38, 41, 46, 47, 54, 54, 56, 58, 62, 93, 103, 107, 110, 119, 133, 136, 149, 159, 177, 180, 188, 189, 204, 217, 220, 226, 226, 235, 236, 253, 263, 273, 285, 286, 291, 296, 312, 316, 319, 332, 353, 388, 405, 430, 456, 461, 464, 473, 479, 521, 529, 533, 645, 680, 745, 767], "ζ = 1/2": [15, 15, 16, 16, 42, 42, 42, 42, 58, 58, 83, 83, 87, 87, 88, 88, 114, 114, 145, 145, 169, 169, 181, 181, 191, 191, 214, 214, 218, 218, 228, 228, 232, 232, 253, 253, 289, 289, 290, 290, 314, 314, 326, 326, 383, 383, 411, 411, 459, 459, 476, 476, 500, 500, 531, 531, 665, 665, 757, 757]}, "(0, 0, ζ)": {"ζ = 0": [-45, -32, 0, 0, 0, 34, 35, 44, 48, 55, 55, 59, 60, 93, 106, 111, 113, 117, 124, 126, 132, 150, 175, 175, 183, 187, 217, 218, 223, 230, 230, 231, 244, 265, 270, 278, 284, 290, 292, 297, 311, 316, 321, 332, 335, 391, 413, 437, 444, 453, 462, 467, 471, 528, 528, 534, 639, 685, 741, 771], "ζ = 1/4*": [-48, -41, 27, 29, 37, 41, 47, 52, 53, 56, 60, 68, 69, 75, 104, 110, 130, 134, 134, 138, 151, 159, 167, 180, 200, 202, 209, 210, 214, 219, 229, 242, 252, 264, 269, 275, 278, 279, 284, 285, 296, 303, 309, 323, 373, 408, 418, 431, 450, 462, 468, 473, 487, 519, 525, 528, 654, 701, 727, 764], "ζ = 1/2": [-53, -53, 28, 28, 44, 44, 46, 46, 51, 51, 70, 70, 76, 76, 114, 114, 142, 142, 147, 147, 166, 166, 189, 189, 195, 195, 212, 212, 218, 218, 237, 237, 249, 249, 264, 264, 267, 267, 286, 286, 299, 299, 301, 301, 411, 411, 423, 423, 459, 459, 494, 494, 501, 501, 516, 516, 692, 692, 738, 738]}}, "density_of_states": {"bin_width_cm-1": 40, "percent_of_modes": [7, 12, 5, 9, 8, 10, 11, 10, 1, 2, 5, 5, 6, 2, 0, 0, 1, 3, 3, 0], "percent_imaginary": 1.4}, "mean_frequency_cm-1": null, "zero_point_energy_meV_per_atom": null, "vibrational_entropy_J_per_K_mol_atoms": null, "isochoric_heat_capacity_J_per_K_mol_atoms": null}, "ground_state": {"method": "r²SCAN", "program": "our DFT code", "energy_above_hull_meV_per_atom": 46, "magnetic_order": "none"}, "notes_on_the_results": {"notes": ["There are imaginary modes at 3 of the 8 wavevectors that were calculated. The lowest calculated mode is 53i cm⁻¹ at q = (0, 0, 1/2). It has 62% of its kinetic energy on Pb and 37% on O. O moves furthest. So the crystal would distort at 0 K, unless zero-point motion prevents it. Heat can make such a structure stable, which harmonic phonons can't show.", "The optical frequencies at Γ are without the shift of the longitudinal modes, which takes none above the highest.", "The sums over the modes don't count as values, since they need every mode to be real. With every imaginary mode, which is 1.4% of all, taken as a real one of the same size, the sums over the zone give a mean frequency of 262 cm⁻¹, a zero-point energy of 48.8 meV per atom, and at 298 K an entropy of 29.7 and a heat capacity of 21.1 J/(K·mol of atoms). The lowest gap in the spectrum runs from 534 to 631 cm⁻¹.", "The remaining notes are on the crystal's structure and ground state.", "Another structure of this formula, a measured one (COD 2003071) in space group Pbam, lies 12 meV per atom below the crystal."]}, "run_times": {"this_property": ["Our DFT code, r²SCAN single point (20 atoms, 64 k-points): 21 s on 4 vCPUs (AMD EPYC).", "Our DFT code, r²SCAN single point, 80 runs: from 10 s (20 atoms, 64 k-points) to 80 s (40 atoms, 32 k-points) on 16 vCPUs, summing to 31 min.", "Our DFT code, r²SCAN DFPT permittivity and Born charges with their ground state (20 atoms, 36 k-points, further k-points of its own for the field's response): 34 s on 16 vCPUs (AMD EPYC).", "phonopy, phonon spectrum and thermal properties from given force constants (20 atoms): 8 s on 4 vCPUs (Intel Xeon).", "phonopy, phonon density of states from given force constants (20 atoms): 2 s on 4 vCPUs (Intel Xeon).", "phonopy, phonon dispersion from given force constants (20 atoms): 1 s on 4 vCPUs (Intel Xeon).", "Together these used 8.5 vCPU-hours."]}}